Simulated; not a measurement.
{"pair": "Na–Lu", "atomic_numbers": [11, 71], "series": ["Short-range repulsion between Na and another atom", "Short-range repulsion between Lu and another atom"], "about": "The energy of two neutral atoms as they're pushed together, over that of the separate atoms in the same method. It sets how an ion scatters and slows in plasma etching, sputtering and implantation. Each value is that of the lowest electronic state found with the nuclei at rest. A real collision can be too fast to stay in that state, and can eject electrons, and in a solid the neighbours change the last few eV.", "method": "All-electron calculations in PySCF, spin-unrestricted, with scalar relativity (spin-free X2C), Gaussian nuclei, density fitting and no spin–orbit coupling. The basis is Dyall's uncontracted all-electron triple-zeta one, to which we added even-tempered diffuse functions, and d and f functions in its gaps. It has no counterpoise correction. Of the functionals, r²SCAN is the main one, and only ωB97M-V has a term for dispersion.", "search": "At each distance r²SCAN searched the spins and the numbers of filled σ, π, δ and φ orbitals, in the like double-zeta basis, with real orbitals and the symmetry C2v. It moved one electron at a time, tried the neighbouring distances' configurations and orbitals, and tried opposite spins on the two atoms. The other methods ranked up to twelve of its configurations within 2 eV of its lowest, in that basis. Its own lowest few and each of theirs were then run in the triple-zeta basis, where each method gives its lowest. They all start from r²SCAN's orbitals, so they can miss a state that it puts higher or lacks, as where Hartree–Fock would part the two spins further, or slide into another of the same symmetry. No solution's stability was tested, so one may be a saddle point, and too high. For each free atom, up to eight within 2 eV were run in every method. A d-block atom was also run from every high-spin filling of its s and d orbitals, and of their hybrids. Under about 100 eV, Hartree–Fock then made a like search of its own for the pair, and gives the lower of its two results. MP2 and CCSD(T) weren't run on that search's states.", "correlated_methods": "CCSD(T) is unrestricted MP2 in the triple-zeta basis, plus the difference between CCSD(T) and MP2 in the double-zeta one, without its highest empty orbitals. For the pair it's the lowest over the configurations that are lowest in r²SCAN, ωB97M-V or MP2. A run with an amplitude over 0.6 has broken down, and isn't counted, for the pair or for an atom. CCSD(T) also needs the same Hartree–Fock determinant in both bases. So under 100 eV it isn't given where a jump in the difference between their MP2 correlation energies suggests otherwise, as at about 0.2% of points. MP2 and CCSD(T) correlate the outer 34 of the 82 electrons, and are given only at distances where a gap still lies between those and the rest. In MP2 tests of four heavy pairs that freeze shallow shells, that raised the repulsion by up to 4% at 20 to 110 eV, and by up to 16% at a few eV.", "formulas": "ZBL, Kr–C and Molière aren't calculations of this pair. They're the general screened Coulomb formulas that simulators of sputtering and implantation use, with the last two on Firsov's screening length, as in SDTrimSP's manual (Mutzke et al., report IPP 2019-02).", "numerical_checks": "A sample of 89 pairs was searched again, about twice as widely. Atoms with open d shells are the hardest to search, and there is one such atom in 39 of those pairs, and two in 14. Of the sample's 1845 distances, the second search was over 0.05 eV lower at 5 (at worst by 0.08 eV, for Mg–La at 2.2 Å, or 4% of its energy of 2.11 eV), and the first at 4 (at worst by 0.12 eV, for Br–Zr at 2 Å, or 7.1% of its energy of -1.67 eV). At 24 test geometries of 12 pairs, a much finer grid, exact integrals on the same density, and dropping fewer nearly dependent functions each moved r²SCAN's repulsion by at most 0.004 eV, and at most 0.7%.", "lab_check": "This sort of pair hasn't been checked against measurements, which we have only for pairs of noble gases. Pairs of noble gases missed our check against 26 curves of 14 pairs, which were fitted to the scattering of fast beams between 1954 and 1974, and mostly come from one review (Leonas, Sov. Phys. Usp. 15, 266 (1973)). At the middles of those curves, from 0.4 to 78 eV, r²SCAN's closest approach is off by a mean 5.4% (the mark was 5%, the signed mean is +3.7% and the worst 13%), CCSD(T)'s by 5.4% and the ZBL formula's by 9.7%. In its changes between pairs, of a mean 0.61 Å, r²SCAN is off by 21% (the mark was a third), with the right sign in 219 of the 222 over 0.1 Å.", "free_atoms_in_r²SCAN": {"Na": {"spin": 1, "highest_filled_level_eV": -3.11}, "Lu": {"spin": 1, "highest_filled_level_eV": -2.62}}, "energies_eV": [{"distance_Å": 0.25, "r²SCAN": 7471.7, "LDA": 7462.1, "PBE0": 7469.9, "ωB97M-V": 7473.2, "Hartree–Fock": 7467.2, "MP2": 7468.8, "CCSD(T)": 7468.1, "ZBL": 8195.1, "Kr–C": 7751.3, "Molière": 7790.8}, {"distance_Å": 0.3, "r²SCAN": 4796.1, "LDA": 4787.5, "PBE0": 4794.9, "ωB97M-V": 4798.0, "Hartree–Fock": 4796.0, "MP2": 4793.0, "CCSD(T)": 4793.8, "ZBL": 5316.3, "Kr–C": 5036.4, "Molière": 5252.5}, {"distance_Å": 0.35, "r²SCAN": 3171.4, "LDA": 3164.6, "PBE0": 3170.3, "ωB97M-V": 3172.8, "Hartree–Fock": 3170.1, "MP2": 3167.1, "CCSD(T)": 3167.9, "ZBL": 3599.6, "Kr–C": 3408.6, "Molière": 3705.2}, {"distance_Å": 0.4, "r²SCAN": 2183.1, "LDA": 2177.1, "PBE0": 2182.3, "ωB97M-V": 2184.4, "Hartree–Fock": 2182.8, "MP2": 2178.7, "CCSD(T)": 2179.9, "ZBL": 2520.2, "Kr–C": 2380.1, "Molière": 2697.8}, {"distance_Å": 0.45, "r²SCAN": 1554.3, "LDA": 1548.7, "PBE0": 1553.8, "ωB97M-V": 1555.6, "Hartree–Fock": 1555.5, "MP2": 1550.2, "CCSD(T)": 1551.8, "ZBL": 1812.5, "Kr–C": 1704.2, "Molière": 2009.6}, {"distance_Å": 0.5, "r²SCAN": 1130.8, "LDA": 1125.6, "PBE0": 1130.5, "ωB97M-V": 1132.1, "Hartree–Fock": 1133.2, "MP2": 1127.1, "CCSD(T)": 1129.0, "ZBL": 1332.6, "Kr–C": 1245.9, "Molière": 1522.3}, {"distance_Å": 0.6, "r²SCAN": 617.5, "LDA": 613.1, "PBE0": 617.4, "ωB97M-V": 618.8, "Hartree–Fock": 621.1, "MP2": 613.8, "CCSD(T)": 616.1, "ZBL": 758.7, "Kr–C": 700.2, "Molière": 905.0}, {"distance_Å": 0.7, "r²SCAN": 352.5, "LDA": 349.3, "PBE0": 352.9, "ωB97M-V": 354.0, "Hartree–Fock": 355.5, "MP2": 350.0, "CCSD(T)": 351.9, "ZBL": 455.1, "Kr–C": 414.7, "Molière": 555.8}, {"distance_Å": 0.8, "r²SCAN": 213.2, "LDA": 210.6, "PBE0": 213.6, "ωB97M-V": 214.4, "Hartree–Fock": 215.9, "MP2": 211.8, "CCSD(T)": 212.9, "ZBL": 283.7, "Kr–C": 255.3, "Molière": 349.0}, {"distance_Å": 0.9, "r²SCAN": 136.1, "LDA": 133.8, "PBE0": 136.5, "ωB97M-V": 137.1, "Hartree–Fock": 139.0, "MP2": 135.4, "CCSD(T)": 136.1, "ZBL": 182.3, "Kr–C": 161.8, "Molière": 222.8}, {"distance_Å": 1.0, "r²SCAN": 90.12, "LDA": 88.13, "PBE0": 90.65, "ωB97M-V": 91.12, "Hartree–Fock": 93.35, "MP2": 90.01, "CCSD(T)": 90.62, "ZBL": 120.0, "Kr–C": 104.9, "Molière": 144.0}, {"distance_Å": 1.1, "r²SCAN": 60.66, "LDA": 58.92, "PBE0": 61.22, "ωB97M-V": 61.63, "Hartree–Fock": 63.7, "MP2": 60.87, "CCSD(T)": 61.36, "ZBL": 80.71, "Kr–C": 69.15, "Molière": 94.04}, {"distance_Å": 1.2, "r²SCAN": 41.17, "LDA": 39.7, "PBE0": 41.71, "ωB97M-V": 42.06, "Hartree–Fock": 43.81, "MP2": 41.52, "CCSD(T)": 41.89, "ZBL": 55.28, "Kr–C": 46.18, "Molière": 61.92}, {"distance_Å": 1.3, "r²SCAN": 28.26, "LDA": 27.06, "PBE0": 28.78, "ωB97M-V": 29.07, "Hartree–Fock": 30.41, "MP2": 28.6, "CCSD(T)": 28.89, "ZBL": 38.5, "Kr–C": 31.16, "Molière": 41.06}, {"distance_Å": 1.4, "r²SCAN": 19.58, "LDA": 18.65, "PBE0": 20.01, "ωB97M-V": 20.3, "Hartree–Fock": 21.43, "MP2": 20.0, "CCSD(T)": 20.18, "ZBL": 27.22, "Kr–C": 21.19, "Molière": 27.39}, {"distance_Å": 1.5, "r²SCAN": 13.66, "LDA": 12.8, "PBE0": 14.01, "ωB97M-V": 14.28, "Hartree–Fock": 15.35, "MP2": 14.33, "CCSD(T)": 14.16, "ZBL": 19.52, "Kr–C": 14.51, "Molière": 18.36}, {"distance_Å": 1.6, "r²SCAN": 9.544, "LDA": 8.853, "PBE0": 9.876, "ωB97M-V": 10.11, "Hartree–Fock": 11.0, "MP2": 10.35, "CCSD(T)": 9.999, "ZBL": 14.18, "Kr–C": 9.992, "Molière": 12.36}, {"distance_Å": 1.8, "r²SCAN": 4.88, "LDA": 4.439, "PBE0": 5.183, "ωB97M-V": 5.392, "Hartree–Fock": 5.954, "MP2": 5.675, "CCSD(T)": 5.275, "ZBL": 7.743, "Kr–C": 4.799, "Molière": 5.671}, {"distance_Å": 2.0, "r²SCAN": 2.614, "LDA": 2.326, "PBE0": 2.88, "ωB97M-V": 3.107, "Hartree–Fock": 3.424, "MP2": 3.401, "CCSD(T)": 2.969, "ZBL": 4.398, "Kr–C": 2.337, "Molière": 2.634}, {"distance_Å": 2.2, "r²SCAN": 1.403, "LDA": 1.209, "PBE0": 1.634, "ωB97M-V": 1.895, "Hartree–Fock": 2.023, "MP2": 2.146, "CCSD(T)": 1.732, "ZBL": 2.578, "Kr–C": 1.15, "Molière": 1.236}, {"distance_Å": 2.4, "r²SCAN": 0.728, "LDA": 0.591, "PBE0": 0.925, "ωB97M-V": 1.093, "Hartree–Fock": 1.192, "MP2": 1.26, "CCSD(T)": 0.998, "ZBL": 1.549, "Kr–C": 0.571, "Molière": 0.584}, {"distance_Å": 2.6, "r²SCAN": 0.368, "LDA": 0.054, "PBE0": 0.402, "ωB97M-V": 0.493, "Hartree–Fock": 0.703, "MP2": 0.671, "CCSD(T)": 0.394, "ZBL": 0.95, "Kr–C": 0.285, "Molière": 0.278}, {"distance_Å": 2.8, "r²SCAN": 0.022, "LDA": -0.274, "PBE0": 0.018, "ωB97M-V": 0.088, "Hartree–Fock": 0.386, "MP2": 0.301, "CCSD(T)": -0.056, "ZBL": 0.591, "Kr–C": 0.144, "Molière": 0.133}, {"distance_Å": 3.0, "r²SCAN": -0.198, "LDA": -0.505, "PBE0": -0.201, "ωB97M-V": -0.238, "Hartree–Fock": 0.125, "MP2": 0.078, "CCSD(T)": -0.29, "ZBL": 0.372, "Kr–C": 0.073, "Molière": 0.064}], "closest_approach": {"about": "The turning point of a head-on collision with that energy in the centre-of-mass frame, by interpolating each method's energies.", "values": [{"energy_eV": 1, "distance_Å": {"r²SCAN": 2.304, "LDA": 2.259, "PBE0": 2.376, "ωB97M-V": 2.427, "Hartree–Fock": 2.467, "MP2": 2.478, "CCSD(T)": 2.399, "ZBL": 2.579, "Kr–C": 2.24, "Molière": 2.256}, "formulas'_errors_in_%_of_r²SCAN's_distance": {"ZBL": 11.9, "Kr–C": -2.8, "Molière": -2.1}, "of_the_methods_but_Hartree–Fock": {"spread_in_%_of_r²SCAN's_distance": 9.5, "against_ZBL": "all stop the atoms closer together"}}, {"energy_eV": 3, "distance_Å": {"r²SCAN": 1.955, "LDA": 1.921, "PBE0": 1.986, "ωB97M-V": 2.014, "Hartree–Fock": 2.05, "MP2": 2.054, "CCSD(T)": 1.996, "ZBL": 2.142, "Kr–C": 1.93, "Molière": 1.966}, "formulas'_errors_in_%_of_r²SCAN's_distance": {"ZBL": 9.6, "Kr–C": -1.3, "Molière": 0.5}, "of_the_methods_but_Hartree–Fock": {"spread_in_%_of_r²SCAN's_distance": 6.8, "against_ZBL": "all stop the atoms closer together"}}, {"energy_eV": 10, "distance_Å": {"r²SCAN": 1.587, "LDA": 1.566, "PBE0": 1.596, "ωB97M-V": 1.603, "Hartree–Fock": 1.63, "MP2": 1.611, "CCSD(T)": 1.6, "ZBL": 1.714, "Kr–C": 1.6, "Molière": 1.654}, "formulas'_errors_in_%_of_r²SCAN's_distance": {"ZBL": 8.0, "Kr–C": 0.8, "Molière": 4.2}, "of_the_methods_but_Hartree–Fock": {"spread_in_%_of_r²SCAN's_distance": 2.8, "against_ZBL": "all stop the atoms closer together"}}, {"energy_eV": 30, "distance_Å": {"r²SCAN": 1.284, "LDA": 1.273, "PBE0": 1.289, "ωB97M-V": 1.291, "Hartree–Fock": 1.304, "MP2": 1.287, "CCSD(T)": 1.29, "ZBL": 1.372, "Kr–C": 1.31, "Molière": 1.377}, "formulas'_errors_in_%_of_r²SCAN's_distance": {"ZBL": 6.8, "Kr–C": 2.0, "Molière": 7.3}, "of_the_methods_but_Hartree–Fock": {"spread_in_%_of_r²SCAN's_distance": 1.4, "against_ZBL": "all stop the atoms closer together"}}, {"energy_eV": 100, "distance_Å": {"r²SCAN": 0.974, "LDA": 0.969, "PBE0": 0.976, "ωB97M-V": 0.977, "Hartree–Fock": 0.982, "MP2": 0.974, "CCSD(T)": 0.975, "ZBL": 1.045, "Kr–C": 1.011, "Molière": 1.085}, "formulas'_errors_in_%_of_r²SCAN's_distance": {"ZBL": 7.3, "Kr–C": 3.8, "Molière": 11.4}, "of_the_methods_but_Hartree–Fock": {"spread_in_%_of_r²SCAN's_distance": 0.8, "against_ZBL": "all stop the atoms closer together"}}, {"energy_eV": 300, "distance_Å": {"r²SCAN": 0.731, "LDA": 0.729, "PBE0": 0.731, "ωB97M-V": 0.732, "Hartree–Fock": 0.733, "MP2": 0.73, "CCSD(T)": 0.731, "ZBL": 0.788, "Kr–C": 0.766, "Molière": 0.833}, "formulas'_errors_in_%_of_r²SCAN's_distance": {"ZBL": 7.8, "Kr–C": 4.8, "Molière": 14.0}, "of_the_methods_but_Hartree–Fock": {"spread_in_%_of_r²SCAN's_distance": 0.4, "against_ZBL": "all stop the atoms closer together"}}, {"energy_eV": 1000, "distance_Å": {"r²SCAN": 0.52, "LDA": 0.519, "PBE0": 0.52, "ωB97M-V": 0.52, "Hartree–Fock": 0.52, "MP2": 0.519, "CCSD(T)": 0.519, "ZBL": 0.55, "Kr–C": 0.537, "Molière": 0.58}, "formulas'_errors_in_%_of_r²SCAN's_distance": {"ZBL": 5.8, "Kr–C": 3.3, "Molière": 11.7}, "of_the_methods_but_Hartree–Fock": {"spread_in_%_of_r²SCAN's_distance": 0.2, "against_ZBL": "all stop the atoms closer together"}}, {"energy_eV": 3000, "distance_Å": {"r²SCAN": 0.3571, "LDA": 0.3569, "PBE0": 0.3571, "ωB97M-V": 0.3572, "Hartree–Fock": 0.3571, "MP2": 0.357, "CCSD(T)": 0.357, "ZBL": 0.375, "Kr–C": 0.3673, "Molière": 0.3828}, "formulas'_errors_in_%_of_r²SCAN's_distance": {"ZBL": 5.0, "Kr–C": 2.9, "Molière": 7.2}, "of_the_methods_but_Hartree–Fock": {"spread_in_%_of_r²SCAN's_distance": 0.1, "against_ZBL": "all stop the atoms closer together"}}]}, "momentum_transfer_cross_section": {"about": "The classical scattering integral of 1 − cos θ over the impact area, at that energy in the centre-of-mass frame, by our own quadrature. A calculated curve counts only where it's positive, so the pair's attraction is left out. The nuclear stopping is the energy that the moving atom loses to one at rest, integrated over the impact area, and so is that area times half its loss in a head-on collision. It's for the elements' mean masses, and leaves out electronic stopping.", "values": [{"energy_eV": 100, "area_Å²": {"r²SCAN": 3.56, "LDA": 3.51, "PBE0": 3.57, "ωB97M-V": 3.58, "Hartree–Fock": 3.63, "MP2": 3.55, "CCSD(T)": 3.57, "ZBL": 4.06, "Kr–C": 3.78, "Molière": 4.29}, "formulas'_errors_in_%_of_r²SCAN's_area": {"ZBL": 14.0, "Kr–C": 6.2, "Molière": 20.7}, "nuclear_stopping": {"Na on Lu": {"energy_in_the_laboratory_eV": 113, "eV_Å²": {"r²SCAN": 82.6, "ZBL": 94.2}}, "Lu on Na": {"energy_in_the_laboratory_eV": 861, "eV_Å²": {"r²SCAN": 629.0, "ZBL": 717.0}}}}, {"energy_eV": 300, "area_Å²": {"r²SCAN": 2.05, "LDA": 2.03, "PBE0": 2.05, "ωB97M-V": 2.05, "Hartree–Fock": 2.06, "MP2": 2.04, "CCSD(T)": 2.04, "ZBL": 2.37, "Kr–C": 2.24, "Molière": 2.63}, "formulas'_errors_in_%_of_r²SCAN's_area": {"ZBL": 16.1, "Kr–C": 9.6, "Molière": 28.7}, "nuclear_stopping": {"Na on Lu": {"energy_in_the_laboratory_eV": 339, "eV_Å²": {"r²SCAN": 143.0, "ZBL": 165.0}}, "Lu on Na": {"energy_in_the_laboratory_eV": 2583, "eV_Å²": {"r²SCAN": 1080.0, "ZBL": 1260.0}}}}, {"energy_eV": 1000, "area_Å²": {"r²SCAN": 1.06, "LDA": 1.06, "PBE0": 1.06, "ωB97M-V": 1.06, "Hartree–Fock": 1.06, "MP2": 1.06, "CCSD(T)": 1.06, "ZBL": 1.21, "Kr–C": 1.15, "Molière": 1.36}, "formulas'_errors_in_%_of_r²SCAN's_area": {"ZBL": 13.8, "Kr–C": 8.3, "Molière": 28.2}, "nuclear_stopping": {"Na on Lu": {"energy_in_the_laboratory_eV": 1131, "eV_Å²": {"r²SCAN": 246.0, "ZBL": 280.0}}, "Lu on Na": {"energy_in_the_laboratory_eV": 8611, "eV_Å²": {"r²SCAN": 1870.0, "ZBL": 2130.0}}}}, {"energy_eV": 3000, "area_Å²": {"r²SCAN": 0.53, "LDA": 0.529, "PBE0": 0.53, "ωB97M-V": 0.531, "Hartree–Fock": 0.53, "MP2": 0.529, "CCSD(T)": 0.53, "ZBL": 0.59, "Kr–C": 0.565, "Molière": 0.64}, "formulas'_errors_in_%_of_r²SCAN's_area": {"ZBL": 11.2, "Kr–C": 6.5, "Molière": 20.6}, "nuclear_stopping": {"Na on Lu": {"energy_in_the_laboratory_eV": 3394, "eV_Å²": {"r²SCAN": 370.0, "ZBL": 411.0}}, "Lu on Na": {"energy_in_the_laboratory_eV": 25832, "eV_Å²": {"r²SCAN": 2810.0, "ZBL": 3130.0}}}}]}, "electronic_states": {"about": "In r²SCAN. The screening is the energy as a share of the bare nuclei's repulsion. The spin is the excess of electrons with one spin over those with the other, or 2S. Where S² is well over S(S + 1), the determinant mixes several spin states, and its spin needn't be the true ground state's. Other methods' spins are given where their lowest configuration's differs. A dipole is positive if the second atom's end is. The next configuration's energy is over the lowest's, and is given only where one that was run lies within 1 eV. It has to differ in its numbers of σ, π, δ or φ electrons, or of doubly filled orbitals.", "values": [{"distance_Å": 0.25, "screening": 0.166, "electrons": "30 σ, 32 π, 16 δ, 4 φ", "spin": 0, "S²": 0.0, "highest_filled_level_eV": -3.87, "dipole_D": -2.86, "next_configuration_eV": 0.95, "starts_tried": 7}, {"distance_Å": 0.3, "screening": 0.128, "electrons": "30 σ, 32 π, 16 δ, 4 φ", "spin": 0, "S²": 0.0, "highest_filled_level_eV": -4.86, "dipole_D": 1.24, "starts_tried": 8}, {"distance_Å": 0.35, "screening": 0.0987, "electrons": "30 σ, 32 π, 16 δ, 4 φ", "spin": 0, "S²": 0.0, "highest_filled_level_eV": -5.92, "dipole_D": 1.95, "starts_tried": 6}, {"distance_Å": 0.4, "screening": 0.0776, "electrons": "30 σ, 32 π, 16 δ, 4 φ", "spin": 0, "S²": 0.0, "highest_filled_level_eV": -4.99, "dipole_D": 1.88, "starts_tried": 5}, {"distance_Å": 0.45, "screening": 0.0622, "electrons": "30 σ, 32 π, 16 δ, 4 φ", "spin": 0, "S²": 0.0, "highest_filled_level_eV": -4.23, "dipole_D": 1.78, "starts_tried": 12}, {"distance_Å": 0.5, "screening": 0.0503, "electrons": "30 σ, 32 π, 16 δ, 4 φ", "spin": 0, "S²": 0.0, "highest_filled_level_eV": -3.55, "dipole_D": 1.6, "starts_tried": 13}, {"distance_Å": 0.6, "screening": 0.0329, "electrons": "30 σ, 32 π, 16 δ, 4 φ", "spin": 0, "S²": 0.0, "highest_filled_level_eV": -2.55, "dipole_D": 0.9, "next_configuration_eV": 0.98, "starts_tried": 14}, {"distance_Å": 0.7, "screening": 0.0219, "electrons": "31 σ, 32 π, 15 δ, 4 φ", "spin": 2, "S²": 2.0, "highest_filled_level_eV": -3.4, "dipole_D": -0.71, "spin_in_other_methods": {"Hartree–Fock": 4}, "next_configuration_eV": 0.8, "starts_tried": 21}, {"distance_Å": 0.8, "screening": 0.0152, "electrons": "32 σ, 32 π, 14 δ, 4 φ", "spin": 0, "S²": 1.0, "highest_filled_level_eV": -3.89, "dipole_D": -0.43, "spin_in_other_methods": {"LDA": 2, "PBE0": 2, "ωB97M-V": 2, "Hartree–Fock": 4, "MP2": 2, "CCSD(T)": 2}, "next_configuration_eV": 0.6, "starts_tried": 23}, {"distance_Å": 0.9, "screening": 0.0109, "electrons": "32 σ, 32 π, 14 δ, 4 φ", "spin": 0, "S²": 1.01, "highest_filled_level_eV": -3.79, "dipole_D": -0.54, "spin_in_other_methods": {"LDA": 2, "PBE0": 2, "ωB97M-V": 2, "Hartree–Fock": 2, "MP2": 2, "CCSD(T)": 2}, "next_configuration_eV": 0.68, "starts_tried": 19}, {"distance_Å": 1.0, "screening": 0.00801, "electrons": "32 σ, 32 π, 14 δ, 4 φ", "spin": 0, "S²": 1.01, "highest_filled_level_eV": -3.07, "dipole_D": -0.39, "spin_in_other_methods": {"LDA": 2, "PBE0": 2, "ωB97M-V": 2, "Hartree–Fock": 2, "MP2": 2, "CCSD(T)": 2}, "next_configuration_eV": 0.67, "starts_tried": 17}, {"distance_Å": 1.1, "screening": 0.00593, "electrons": "32 σ, 32 π, 14 δ, 4 φ", "spin": 0, "S²": 1.01, "highest_filled_level_eV": -2.64, "dipole_D": -0.25, "spin_in_other_methods": {"LDA": 2, "PBE0": 2, "ωB97M-V": 2, "Hartree–Fock": 2, "CCSD(T)": 2}, "next_configuration_eV": 0.52, "starts_tried": 17}, {"distance_Å": 1.2, "screening": 0.00439, "electrons": "32 σ, 32 π, 14 δ, 4 φ", "spin": 0, "S²": 1.01, "highest_filled_level_eV": -2.41, "dipole_D": -0.3, "spin_in_other_methods": {"LDA": 2, "PBE0": 2, "ωB97M-V": 2, "Hartree–Fock": 2, "CCSD(T)": 2}, "next_configuration_eV": 0.35, "starts_tried": 16}, {"distance_Å": 1.3, "screening": 0.00327, "electrons": "32 σ, 32 π, 14 δ, 4 φ", "spin": 0, "S²": 1.01, "highest_filled_level_eV": -2.27, "dipole_D": -0.45, "spin_in_other_methods": {"LDA": 2, "PBE0": 2, "ωB97M-V": 2, "Hartree–Fock": 2, "MP2": 2, "CCSD(T)": 2}, "next_configuration_eV": 0.11, "starts_tried": 19}, {"distance_Å": 1.4, "screening": 0.00244, "electrons": "32 σ, 33 π, 13 δ, 4 φ", "spin": 2, "S²": 2.09, "highest_filled_level_eV": -2.49, "dipole_D": 0.46, "next_configuration_eV": 0.22, "starts_tried": 22}, {"distance_Å": 1.5, "screening": 0.00182, "electrons": "32 σ, 34 π, 12 δ, 4 φ", "spin": 2, "S²": 2.06, "highest_filled_level_eV": -2.66, "dipole_D": 0.28, "next_configuration_eV": 0.08, "starts_tried": 19}, {"distance_Å": 1.6, "screening": 0.00136, "electrons": "32 σ, 34 π, 12 δ, 4 φ", "spin": 2, "S²": 2.07, "highest_filled_level_eV": -2.75, "dipole_D": -0.14, "next_configuration_eV": 0.32, "starts_tried": 16}, {"distance_Å": 1.8, "screening": 0.000781, "electrons": "32 σ, 34 π, 12 δ, 4 φ", "spin": 2, "S²": 2.08, "highest_filled_level_eV": -2.87, "dipole_D": -0.76, "next_configuration_eV": 0.55, "starts_tried": 16}, {"distance_Å": 2.0, "screening": 0.000465, "electrons": "32 σ, 34 π, 12 δ, 4 φ", "spin": 2, "S²": 2.1, "highest_filled_level_eV": -2.87, "dipole_D": -1.17, "next_configuration_eV": 0.54, "starts_tried": 16}, {"distance_Å": 2.2, "screening": 0.000275, "electrons": "32 σ, 34 π, 12 δ, 4 φ", "spin": 2, "S²": 2.12, "highest_filled_level_eV": -2.77, "dipole_D": -1.42, "next_configuration_eV": 0.44, "starts_tried": 16}, {"distance_Å": 2.4, "screening": 0.000155, "electrons": "32 σ, 34 π, 12 δ, 4 φ", "spin": 2, "S²": 2.14, "highest_filled_level_eV": -2.65, "dipole_D": -1.6, "next_configuration_eV": 0.25, "starts_tried": 16}, {"distance_Å": 2.6, "screening": 8.51e-05, "electrons": "32 σ, 34 π, 12 δ, 4 φ", "spin": 2, "S²": 2.15, "highest_filled_level_eV": -2.52, "dipole_D": -1.8, "next_configuration_eV": 0.03, "starts_tried": 18}, {"distance_Å": 2.8, "screening": 5.44e-06, "electrons": "33 σ, 33 π, 12 δ, 4 φ", "spin": 2, "S²": 2.1, "highest_filled_level_eV": -2.92, "dipole_D": -1.05, "spin_in_other_methods": {"ωB97M-V": 0, "CCSD(T)": 0}, "next_configuration_eV": 0.19, "starts_tried": 18}, {"distance_Å": 3.0, "screening": -5.28e-05, "electrons": "33 σ, 33 π, 12 δ, 4 φ", "spin": 2, "S²": 2.09, "highest_filled_level_eV": -2.94, "dipole_D": -1.29, "spin_in_other_methods": {"LDA": 0, "ωB97M-V": 0, "MP2": 0, "CCSD(T)": 0}, "next_configuration_eV": 0.07, "starts_tried": 19}]}, "convergence_with_the_basis": [{"distance_Å": 0.35, "r²SCAN_eV": {"double_zeta": 3210.1, "triple_zeta": 3171.4, "quadruple_zeta": 3166.9}, "triple_over_quadruple_in_%": 0.1}, {"distance_Å": 0.7, "r²SCAN_eV": {"double_zeta": 357.0, "triple_zeta": 352.5, "quadruple_zeta": 351.9}, "triple_over_quadruple_in_%": 0.2}, {"distance_Å": 1.3, "r²SCAN_eV": {"double_zeta": 28.45, "triple_zeta": 28.26, "quadruple_zeta": 28.19}, "triple_over_quadruple_in_%": 0.3}, {"distance_Å": 2.0, "r²SCAN_eV": {"double_zeta": 2.59, "triple_zeta": 2.614, "quadruple_zeta": 2.612}, "triple_over_quadruple_in_%": 0.1}], "against_VASP": {"about": "How close VASP's PAW files can come. These are other runs than those above: r²SCAN without spin and with Fermi smearing of 0.3 eV, for the pair and its atoms, so that both codes treat spin and occupations alike. The values are free energies. VASP had its PBE-made files, a cubic box of 11 Å and the stated cutoff. Its error is against PySCF with all electrons, and includes those of its frozen cores, its overlapping spheres, its cutoff and its box, and that of PySCF's basis. The box's reached 3.5% in tests with Cs, at 3 eV. VASP's error is given as a percentage only where the all-electron repulsion is over 3 eV. A null is a run that didn't converge or finish, as VASP's may not where its spheres overlap far.", "values": [{"distance_Å": 0.9, "all_electrons_eV": 136.6, "VASP_eV": {"Na and Lu_3 at 400 eV": 5.435, "Na_pv and Lu at 400 eV": 183.2, "Na_sv_GW and Lu at 900 eV": 295.0}, "error_in_%": {"Na and Lu_3 at 400 eV": -96.0, "Na_pv and Lu at 400 eV": 34.1, "Na_sv_GW and Lu at 900 eV": 116.0}}, {"distance_Å": 1.0, "all_electrons_eV": 90.56, "VASP_eV": {"Na and Lu_3 at 400 eV": 5.492, "Na_pv and Lu at 400 eV": 116.9, "Na_sv_GW and Lu at 900 eV": 185.9}, "error_in_%": {"Na and Lu_3 at 400 eV": -93.9, "Na_pv and Lu at 400 eV": 29.1, "Na_sv_GW and Lu at 900 eV": 105.3}}, {"distance_Å": 1.1, "all_electrons_eV": 61.0, "VASP_eV": {"Na and Lu_3 at 400 eV": 7.538, "Na_pv and Lu at 400 eV": 76.28, "Na_sv_GW and Lu at 900 eV": 114.0}, "error_in_%": {"Na and Lu_3 at 400 eV": -87.6, "Na_pv and Lu at 400 eV": 25.1, "Na_sv_GW and Lu at 900 eV": 86.8}}, {"distance_Å": 1.2, "all_electrons_eV": 41.39, "VASP_eV": {"Na and Lu_3 at 400 eV": 9.586, "Na_pv and Lu at 400 eV": 49.27, "Na_sv_GW and Lu at 900 eV": 68.74}, "error_in_%": {"Na and Lu_3 at 400 eV": -76.8, "Na_pv and Lu at 400 eV": 19.0, "Na_sv_GW and Lu at 900 eV": 66.1}}, {"distance_Å": 1.3, "all_electrons_eV": 28.32, "VASP_eV": {"Na and Lu_3 at 400 eV": 10.43, "Na_pv and Lu at 400 eV": 31.97, "Na_sv_GW and Lu at 900 eV": 41.5}, "error_in_%": {"Na and Lu_3 at 400 eV": -63.2, "Na_pv and Lu at 400 eV": 12.9, "Na_sv_GW and Lu at 900 eV": 46.6}}, {"distance_Å": 1.4, "all_electrons_eV": 19.58, "VASP_eV": {"Na and Lu_3 at 400 eV": 9.997, "Na_pv and Lu at 400 eV": 21.26, "Na_sv_GW and Lu at 900 eV": 25.57}, "error_in_%": {"Na and Lu_3 at 400 eV": -48.9, "Na_pv and Lu at 400 eV": 8.6, "Na_sv_GW and Lu at 900 eV": 30.6}}, {"distance_Å": 1.5, "all_electrons_eV": 13.71, "VASP_eV": {"Na and Lu_3 at 400 eV": 8.817, "Na_pv and Lu at 400 eV": 14.6, "Na_sv_GW and Lu at 900 eV": 16.36}, "error_in_%": {"Na and Lu_3 at 400 eV": -35.7, "Na_pv and Lu at 400 eV": 6.5, "Na_sv_GW and Lu at 900 eV": 19.3}}, {"distance_Å": 1.6, "all_electrons_eV": 9.759, "VASP_eV": {"Na and Lu_3 at 400 eV": 7.366, "Na_pv and Lu at 400 eV": 10.32, "Na_sv_GW and Lu at 900 eV": 10.98}, "error_in_%": {"Na and Lu_3 at 400 eV": -24.5, "Na_pv and Lu at 400 eV": 5.8, "Na_sv_GW and Lu at 900 eV": 12.5}}, {"distance_Å": 1.8, "all_electrons_eV": 5.226, "VASP_eV": {"Na and Lu_3 at 400 eV": 4.684, "Na_pv and Lu at 400 eV": 5.46, "Na_sv_GW and Lu at 900 eV": 5.587}, "error_in_%": {"Na and Lu_3 at 400 eV": -10.4, "Na_pv and Lu at 400 eV": 4.5, "Na_sv_GW and Lu at 900 eV": 6.9}}, {"distance_Å": 2.0, "all_electrons_eV": 2.968, "VASP_eV": {"Na and Lu_3 at 400 eV": 2.822, "Na_pv and Lu at 400 eV": 3.045, "Na_sv_GW and Lu at 900 eV": 3.128}}, {"distance_Å": 2.2, "all_electrons_eV": 1.694, "VASP_eV": {"Na and Lu_3 at 400 eV": 1.651, "Na_pv and Lu at 400 eV": 1.73, "Na_sv_GW and Lu at 900 eV": 1.783}}]}, "run_times": ["a free atom's levels in PySCF, in r²SCAN and then Hartree–Fock, to choose its frozen core, 2 runs (1 atoms): 3 to 18 s each on 16 vCPUs (AMD EPYC).", "all-electron runs of a free atom in PySCF: a search of its configurations in r²SCAN, and then LDA, PBE0, ωB97M-V, Hartree–Fock, MP2 and CCSD(T), 2 runs (1 atoms): 14 to 193 s each on 16 vCPUs (AMD EPYC).", "all-electron runs of the pair at each distance in PySCF: a search of its configurations in r²SCAN, and then LDA, PBE0, ωB97M-V, Hartree–Fock, MP2 and CCSD(T) (2 atoms): 7,992 s on 32 vCPUs (AMD EPYC).", "a search of the pair's configurations, in all-electron Hartree–Fock in PySCF (2 atoms): 6,329 s on 16 vCPUs (AMD EPYC).", "all-electron runs of a free atom in PySCF, from each high-spin filling of its s and d orbitals: r²SCAN, LDA, PBE0, ωB97M-V, Hartree–Fock, MP2 and CCSD(T) (1 atoms): 280 s on 16 vCPUs (AMD EPYC).", "all-electron r²SCAN single points without spin in PySCF, of the pair and its atoms (2 atoms): 200 s on 16 vCPUs (AMD EPYC)."]}